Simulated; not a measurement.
{"formula": "BaCdSbF", "space_group": "P4/nmm", "property": "surface energy and band edges", "of": {"face": "(1 0 1)", "termination": "Ba, with CdF at 0.58 Å beneath it as cut"}, "method": {"name": "r²SCAN+rVV10 on a slab, with HSE06 for the band edges that are marked so", "program": "dft", "known_error": "In our tests on ten faces, ionisation energies were on average 0.4 eV off in HSE06 and 0.8 in r²SCAN, and up to 1.1 and 1.7 too low (MgO), and seven faces' affinities 0.3 and 0.4 eV off on average, and up to 0.9 and 1.2; the surface energy is untested."}, "notes": ["The band edges are the crystal's own, and leave out the face's states in the gap.", "The cut breaks 8.1 Ba–Sb (3.65 Å), 4.1 Ba–F (2.67 Å) and 4.1 Cd–Sb (2.93 Å) bonds per nm², besides 4.1 Cd–Cd (3.25 Å) contacts, for the two new faces together.", "The slab is bare and stoichiometric. A learned potential (PET-OMat) chose its cut and starting positions, from which r²SCAN+rVV10 relaxed it, with its middle held. A reconstruction may have been missed.", "The remaining notes are on the crystal's structure and ground state.", "Without spin–orbit coupling, a narrow gap in r²SCAN+rVV10 of a compound of Sb, Te, Hg or Tl can be too wide as well as too narrow.", "With spin–orbit coupling a gap in r²SCAN+rVV10 is usually too narrow, so it needn't be nearer the real one than the gap without."], "values": {"surface_energy_J_per_m2": 0.66, "ionisation_energy_eV": 2.74, "electron_affinity_eV": 2.18, "ionisation_energy_hse06_eV": 2.79, "electron_affinity_hse06_eV": 1.92, "gap_at_face_eV": 0.42, "filled_surface_states_above_valence_top_eV": 0.14, "tensile_surface_stress_averaged_over_directions_N_per_m": 0.1, "outer_atoms_move_out_from_slab_middle_A": {"Ba": -0.31}}, "structure": {"origin_choice": 2, "cell": {"a": 4.595, "c": 9.659}, "sites": [["Ba", "2c", 0.25, 0.25, 0.3601], ["Cd", "2a", 0.75, 0.25, 0], ["Sb", "2c", 0.25, 0.25, 0.8126], ["F", "2b", 0.75, 0.25, 0.5]], "relaxed_in": "r²SCAN+rVV10", "starting_structure": "a measured one from the Crystallography Open Database", "slab": {"atoms": 40, "thickness_A": 20.7, "surface_cell": {"a": 4.6, "b": 10.7, "gamma": 90.0}}}, "ground_state": {"method": "r²SCAN+rVV10", "program": "dft", "energy_above_hull_meV_per_atom": 0, "magnetic_order": "none"}, "notes_on_the_results": {"notes": ["The values leave out spin–orbit coupling, which takes the crystal's gap from 0.56 to 0.36 eV, and can move both band edges.", "Another cut of this face gives 0.68 J/m²."]}, "run_times": {"this_property": ["The learned potential PET-OMat, first guess at the structure, which DFT may not use (8 atoms): 14 s on 4 vCPUs (Intel Xeon).", "The learned potential PET-OMat, screening and relaxations of candidate slabs, 3 runs (at most 128 atoms): from 25 s (1 face) to 2.9 min (12 faces) on 16 vCPUs, summing to 4.0 min.", "r²SCAN+rVV10 relaxation in a fixed cell (32 atoms, 10 k-points, cell with vacuum, 5 steps): 2.0 min on 4 vCPUs (Intel Xeon Platinum 8375C).", "r²SCAN+rVV10 relaxation in a fixed cell (48 atoms, 10 k-points, cell with vacuum, 5 steps): 53 s on 16 vCPUs (AMD EPYC).", "r²SCAN+rVV10 single point, 4 runs: from 9 s (8 atoms, 189 k-points) to 2.9 min (48 atoms, 21 k-points, cell with vacuum) on 4 vCPUs, summing to 5.6 min.", "r²SCAN+rVV10 single point with band energies, 4 runs (21 k-points, bands at 18 k-points, cell with vacuum): from 43 s (40 atoms) to 74 s (48 atoms) on 16 vCPUs (AMD EPYC), summing to 4.0 min.", "r²SCAN+rVV10 single point with band energies (8 atoms, 72 k-points, bands at 1 k-point): 9 s on 4 vCPUs (AMD EPYC).", "HSE06 single point (8 atoms, 72 k-points): 14 s on 16 vCPUs (AMD EPYC).", "r²SCAN+rVV10 single point, 7 runs (cell with vacuum): from 14 s to 50 s (both of those: 24 atoms, 21 k-points) on 16 vCPUs, summing to 3.0 min.", "r²SCAN+rVV10 single point, 4 runs: from 12 s (8 atoms, 168 k-points) to 36 s (24 atoms, 8 k-points, cell with vacuum) on 4 vCPUs, summing to 1.9 min.", "HSE06 single point, 4 runs (8 k-points, cell with vacuum): from 52 s (24 atoms) to 2.0 min (32 atoms) on 16 vCPUs (AMD EPYC), summing to 5.3 min.", "r²SCAN+rVV10 relaxation in a fixed cell, 6 runs (15 k-points, cell with vacuum): from 24 s (24 atoms, 7 steps) to 1.9 min (40 atoms, 5 steps) on 16 vCPUs, summing to 4.5 min.", "r²SCAN+rVV10 single point with band energies (8 atoms, 147 k-points, bands at 1 k-point): 5 s on 4 vCPUs (Intel Xeon 6975P-C).", "Together these used 6.5 vCPU-hours.", "These runs were for 4 cuts of its faces together."]}}